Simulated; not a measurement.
{"formula": "Li2CdSiS4", "space_group": "Pmn2_1", "property": "point defect", "of": {"defect": "S vacancy", "site": ["S", "4b", 0.223, 0.8282, 0.8825]}, "method": {"name": "r²SCAN supercell at one k-point, searched from several starting structures in PBEsol, corrected for its size, and set against HSE06's band edges", "program": "VASP 6.6.1, with our DFT code for the band edges and the permittivity, and pydefect 0.10.1 for the correction", "known_error": "Seven anion vacancies' levels were 0.6 eV from measured ones on average; formation energies were 0.5 eV off for Schottky and Frenkel pairs, nearly all in halides, and a like calculation of neutral oxygen vacancies was 0.8 eV off."}, "notes": ["The remaining notes are on the crystal's structure and ground state.", "The gap in r²SCAN is typically 20 to 30% too narrow, by our tests."], "caution": "Some of these results are doubtful; see the notes after them.", "values": {"host_band_gap_eV": 3.87, "stable_charges": [2, 1, 0, -1], "further_charges_may_be_stable": true, "transition_levels": [{"charges": "+2/+1", "above_valence_band_eV": 1.62, "below_conduction_band_eV": 2.24}, {"charges": "+1/0", "above_valence_band_eV": 1.67, "below_conduction_band_eV": 2.2}, {"charges": "0/-1", "above_valence_band_eV": 3.48, "below_conduction_band_eV": 0.39}], "formation_energy_with_fermi_level_at_valence_band_top_eV": {"+2": -1.53, "+1": 0.09, "0": 1.76, "-1": 5.24, "-2": 9.15}, "formation_energy_with_fermi_level_in_mid_gap_eV": 1.76, "growth_for_these_energies": {"favours_the_defect": "most", "chemical_potentials_from_elements_at_0_K_eV": {"S": -1.46}, "in_equilibrium_with": ["elemental Si", "solid Li₄SiS₄ (structure by analogy)", "solid CdS from the Materials Project"]}, "opposite_growth": {"chemical_potentials_from_elements_at_0_K_eV": {"S": 0.0}, "in_equilibrium_with": ["elemental S"], "adds_to_formation_energy_eV": 1.46}, "unpaired_electrons": {"+2": 0, "+1": 1, "0": 0, "-1": 1}, "capture_of_a_carrier": {"charge_before": 1, "captures": "electron", "zero_phonon_line_eV": 2.2, "relaxation_energy_eV": 1.42, "mean_phonon_energy_meV": 28, "huang_rhys_factor": null, "classical_barrier_to_nonradiative_capture_eV": 0.11, "emission_peak_if_radiative_eV": 0.78, "emission_width_at_300_K_eV": 0.67}}, "structure": {"cell": {"a": 7.662, "b": 6.801, "c": 6.342}, "sites": [["Li", "4b", 0.2457, 0.1702, 0], ["Cd", "2a", 0, 0.3554, 0.4998], ["Si", "2a", 0, 0.6756, 1.0006], ["S", "2a", 0, 0.3761, 0.903], ["S", "2a", 0, 0.6947, 0.3361], ["S", "4b", 0.223, 0.8282, 0.8825]], "relaxed_in": "r²SCAN", "starting_structure": "a calculated one from the Open Quantum Materials Database"}, "ground_state": {"method": "r²SCAN", "program": "our DFT code", "energy_above_hull_meV_per_atom": 0, "magnetic_order": "none"}, "notes_on_the_results": {"notes": ["Charges from +2 to −2 were calculated, in a supercell of 64 atoms whose images lie 12.0 Å apart. There, at one mean-value k-point, away from Γ, VASP relaxed 15 defect structures with PBEsol, and then, with r²SCAN, the best at each charge that the defect held. A relaxation stops, often at its first step in the second functional, once it is predicted to gain under 4 meV more in the first or 8 meV in the second, and that gain is counted. One that runs out of steps may have up to 50 meV left. The size correction (after Kumagai and Oba) uses a static permittivity of 6.3 to 8.1 by axis. Of three sites it is on the one that is lowest at a charge of +2, by 0.22 and 0.23 eV in PBEsol. Its other charges were started only there, and on another site its levels may differ.", "Aligned by the mean electrostatic potential, HSE06's valence-band top lies 0.46 eV below r²SCAN's, and its conduction-band bottom 0.17 eV above r²SCAN's, whose gap is 3.23 eV with the supercell's settings. Unless it is said below, a deep level stays put while those edges move, so its depth changes by that edge's shift.", "At a charge of +2, its nearest Si (at first 2.14 Å away) moves about 0.65 Å outwards, its 2 nearest Li (at first 2.44 Å away) move about 0.5 Å outwards, and its nearest Cd (at first 2.57 Å away) moves about 0.75 Å outwards. At a charge of +1, with one unpaired electron and 50% of the atoms' spin on one Si, its nearest Si (at first 2.14 Å away) moves about 0.1 Å outwards, its 2 nearest Li (at first 2.44 Å away) move by 0.3 to 0.9 Å outwards, and its nearest Cd (at first 2.57 Å away) moves about 0.7 Å outwards. At a charge of 0, its nearest Si (at first 2.14 Å away) moves about 0.2 Å inwards, its 2 nearest Li (at first 2.44 Å away) move about 0.4 Å outwards, and its nearest Cd (at first 2.57 Å away) moves about 0.65 Å inwards. At a charge of −1, with one unpaired electron and 59% of the atoms' spin on one Cd and one Si, its nearest Si (at first 2.14 Å away) moves about 0.2 Å inwards, its 2 nearest Li (at first 2.44 Å away) move about 0.05 Å inwards, and its nearest Cd (at first 2.57 Å away) moves about 0.85 Å inwards.", "At a charge of −2 it or the atoms near it can rearrange, but the best such structure that was found misses being stable by 0.05 eV where it comes nearest: its nearest Si (at first 2.14 Å away) moves about 0.25 Å inwards, its 2 nearest Li (at first 2.44 Å away) move by 0.3 to 0.6 Å inwards, and its nearest Cd (at first 2.57 Å away) moves about 0.75 Å inwards.", "At a charge of +1 the defect can capture an electron from the conduction-band bottom, which frees 2.20 eV. The atoms then move, by 15.7 amu^½ Å in mass-weighted distance, and give 1.42 eV to phonons, so the emission peaks at 0.78 eV. Of that relaxation, 0.16 eV is the correction for the cell's size, mostly for the ions' polarisation beyond it. The motion and its forces are only those within the cell. By the forces that set off that motion, the phonons' mean energy is 28 meV, and so the Huang–Rhys factor is 50. That makes the band 0.47 eV wide at half its height in the cold, and 0.67 eV at 300 K. The two states' parabolas cross 0.11 eV up, which is the classical barrier to capture without light. Any error in HSE06's gap passes into these energies. Stiff modes rule the phonons' mean energy, and far softer ones the atoms' motion, so that Huang–Rhys factor can't be trusted. In our tests in GaN, this method's emission peaks were 0.15 to 0.9 eV too low.", "A separate search, for the crystal's doping limits, found this defect lower, with a formation energy at the valence-band top of 5.05 eV at a charge of −1 and 8.93 eV at −2, though perhaps on another site. So a stable charge or a level may be missing or wrong here.", "With the Fermi level less than 0.77 eV above the valence-band top its energy is below zero, so it would form until it had pushed the Fermi level back.", "The charge +1 is stable by only 0.02 eV, which is within this method's error, so it may not be stable at all. HSE06 often makes so wide a gap too narrow, by a few tenths of an eV or, in the widest, by over 2 eV, so levels may lie further from one edge or both than is given, and one just inside the true gap may be missed. The edges' error also passes into the formation energies of charged states, and of those with a shallow or localised carrier."]}, "run_times": {"this_property": ["Our DFT code, r²SCAN single point (16 atoms, 36 k-points): 9 s on 4 vCPUs (AMD EPYC 9R45).", "Our DFT code, HSE06 single point with band energies (16 atoms, 3×3×3 k-mesh, bands at 2 k-points): 56 s on 16 vCPUs (AMD EPYC).", "Our DFT code, r²SCAN single point with band energies (16 atoms, 64 k-points, bands at 4 k-points): 23 s on 4 vCPUs (AMD EPYC).", "Our DFT code, r²SCAN DFPT Γ-point phonons, permittivity and Born charges with their ground state (16 atoms, 36 k-points, further k-points of its own for the field's response): 6 s on one H100 GPU.", "pydefect, finite-size charge corrections, 17 runs: 2 to 3 s each on 4 vCPUs, summing to 39 s.", "Its runs, timed or not, include those on the perfect crystal, and any on an element, but not those behind its hull of competing phases."]}}